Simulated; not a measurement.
{"formula": "BaZrO3", "space_group": "Pm-3m", "property": "the electronic and static permittivities, Born charges and optical vibrations at Γ", "method": {"name": "the dielectric response, starting from the crystal as relaxed in revPBE+D3", "program": "our DFT code", "run_in": "revPBE+D3", "as_run": ["Our DFT code calculated the response to a field and the vibrations at Γ by perturbation theory in revPBE+D3, for the relaxed crystal."], "by_quantity": ["birefringence: revPBE+D3, of the electrons alone, at long wavelengths; in size", "refractive index: revPBE+D3, of the electrons alone, at long wavelengths"], "in_general": "Perturbation theory gives the electronic permittivity and, except in most magnets, the Born charges. Where it can't take the ground state's functional, another stands in. Harmonic vibrations give the ions' part. Against measurements, r²SCAN's electronic permittivity was typically 5% off (HSE06's 2%), at worst 31% high or 66% low, and the top frequency 3%. Across 120 crystals, r²SCAN's static permittivity was typically 4% off below 20, and 21% above. Our DFT code gives the electrons' response and force constants. A repeat uses VASP. Our own scripts take slopes where runs give only forces or Berry phases, impose symmetry and sum rules, find the modes, and apply Gonze and Lee's formulas."}, "notes": ["Our DFT code calculated the response to a field and the vibrations at Γ by perturbation theory in revPBE+D3, for the relaxed crystal."], "values": {"electronic_permittivity": 4.85, "static_permittivity": 68.3, "refractive_index": 2.202, "birefringence": 0, "lowest_optical_vibration_at_Γ_in_cm⁻¹": 96, "highest_vibration_at_Γ_without_the_longitudinal_shift_in_cm⁻¹": 491, "highest_vibration_at_Γ_with_the_longitudinal_shift_in_cm⁻¹": 682}, "structure": {"cell": {"a": 4.206}, "sites": [["Ba", "1a", 0, 0, 0], ["Zr", "1b", 0.5, 0.5, 0.5], ["O", "3c", 0, 0.5, 0.5]], "relaxed_in": "revPBE+D3", "starting_structure": "a measured one from the Crystallography Open Database"}, "notes_on_the_results": {"notes": ["Electronic permittivity ε∞, with the ions held: 4.85. Well below the gap and above the vibrations, the mean gives a refractive index of 2.202.", "Born charges in e, as means over directions: Ba +2.76, Zr +6.12, O −2.96 (principal values −4.86, −2.01 and −2.01).", "Static permittivity, with the ions free and the cell held: 68.3. Of the 63.5 that the ions add to the mean, 40.0 comes from the vibration at 96 cm⁻¹ (kinetic energy 47% O and 43% Ba) and 21.3 from that at 184 cm⁻¹ (56% Zr and 37% O). The polar vibrations' mean frequency, weighted by what each adds and taken over inverse squares, is 113 cm⁻¹.", "Optical vibrations at Γ, without the longitudinal shift, in cm⁻¹: 96* (×3), 184* (×3), 186 (×3), 491* (×3). Those marked * are infrared-active. The lowest one's kinetic energy is 47% O and 43% Ba, and the highest one's 99% O. With the field that a long polar wave brings, the highest frequency in any direction is 682 cm⁻¹, and that vibration's kinetic energy is 87% O and 12% Zr."]}, "run_times": {"this_calculation": ["Our DFT code, revPBE+D3 DFPT Γ-point phonons, permittivity and Born charges with their ground state (5 atoms, 128 k-points, 128-point k-mesh for the field's response in a reduced basis): 26 s on 4 vCPUs (Intel Xeon)."]}}